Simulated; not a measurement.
{"formula": "MnSnMoO6", "space_group": "P4_2nm", "property": "Bader charges", "method": {"name": "r²SCAN+U (U = 1.7 eV on Mn and 2.7 eV on Mo), with Bader's analysis of the density", "program": "our DFT code", "known_error": "In our tests on over 100 crystals, our DFT code's and VASP's mean charges of an element differed by 0.01 e in the median, and by about 0.3 e at most, in perchlorates, where our DFT code's match a calculation with all the electrons."}, "notes": ["A Bader charge is not an oxidation state: in a salt it's usually smaller, and in an alloy it also counts how the atoms share the space.", "Our own script averages the atoms' charges, and gives any maximum of the density on a bond between two like atoms of a non-metal or metalloid to those atoms.", "The values leave out spin–orbit coupling.", "The remaining notes are on the crystal's structure and ground state.", "The gap in r²SCAN+U may be too narrow, but a U on Mo or W can also open a gap in a crystal that is really a metal.", "r²SCAN+U can choose the wrong magnetic order, or give one to a crystal that really has none."], "structure": {"cell": {"a": 4.595, "c": 9.543}, "sites": [["Mn", "2a", 0, 0, 0], ["Sn", "2a", 0, 0, 0.3335], ["Mo", "2a", 0, 0, 0.6673], ["O", "4c", 0.1909, 0.1909, 0.8275], ["O", "4c", 0.2012, 0.2012, 0.5035], ["O", "4c", 0.2068, 0.2068, 0.1668]], "relaxed_in": "r²SCAN+U (U = 1.7 eV on Mn and 2.7 eV on Mo)", "starting_structure": "a calculated one from the Alexandria database"}, "values": {"mean_charges_e": {"Mn": 1.89, "Sn": 2.61, "Mo": 2.72, "O": -1.2}, "mean_basin_volumes_Å3": {"Mn": 8.0, "Sn": 9.8, "Mo": 9.4, "O": 12.3}}, "ground_state": {"method": "r²SCAN+U", "program": "our DFT code", "energy_above_hull_meV_per_atom": 69, "magnetic_order": "ferromagnetic"}, "run_times": {"this_property": ["Our DFT code, r²SCAN+U single point with Bader charges (18 atoms, 200 k-points, spin-polarised): 97 s on 4 vCPUs (AMD EPYC)."]}}